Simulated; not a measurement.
{"formula": "Cs3NaPu2O9", "space_group": "P-3m1", "property": "band gap", "method": {"name": "HSE06, without phonons or spin–orbit coupling", "program": "dft", "known_error": "We have no test on such magnets, and in our tests on four magnetic dioxides of actinides HSE06 missed the measured gap by 0.3 eV on average."}, "notes": ["Spin–orbit coupling, which is left out, splits a partly filled f shell, and may change this gap markedly.", "The remaining notes are on the crystal's structure and ground state.", "A partly filled 5f shell has several states in r²SCAN, and a calculation can end in one that is up to 0.1 eV per atom above the lowest, with another gap and another ranking of the magnetic orders.", "r²SCAN puts the filled 5f levels of plutonium too high and the empty ones too low, so the real gap may be much wider than r²SCAN's, as it was by 1.5 to 2 eV in our tests of three dioxides.", "r²SCAN can choose the wrong magnetic order, or give one to a crystal that really has none."], "caution": "The crystal's structure or ground state is in some doubt; see the notes after the results.", "structure": {"cell": {"a": 6.249, "c": 7.742}, "sites": [["Cs", "1a", 0, 0, 0], ["Cs", "2d", "1/3", "2/3", 0.3504], ["Na", "1b", 0, 0, 0.5], ["Pu", "2d", "1/3", "2/3", 0.8487], ["O", "3e", 0.5, 0, 0], ["O", "6i", 0.1895, 0.8105, 0.7044]], "relaxed_in": "r²SCAN", "starting_structure": "a calculated one from the Alexandria database"}, "values": {"band_gap_eV": 2.72, "gap_type": "direct", "valence_top_at": "A", "conduction_bottom_at": "A", "least_direct_gap_eV": 2.72, "band_gap_with_spin_orbit_eV": null}, "ground_state": {"method": "r²SCAN", "program": "dft", "energy_above_hull_meV_per_atom": 53, "band_gap_eV": 1.62, "band_gap_with_spin_orbit_eV": 1.15, "magnetic_order": "antiferromagnetic"}, "notes_on_the_results": {"notes": ["HSE06 with spin–orbit coupling isn't set up here for magnets. The change that the coupling makes in r²SCAN would leave a gap of 2.25 eV, but what it does to this partly filled shell there needn't hold in HSE06.", "The remaining notes are on the crystal's structure and ground state.", "The ground state's moments on plutonium are the spins alone, without the orbital moments that spin–orbit coupling brings. The real moments on plutonium, and their order, may be quite different, or they may vanish."]}, "run_times": {"this_property": ["HSE06 single point with band energies (15 atoms, 36 k-points, bands at 3 k-points, spin-polarised): 4.0 min on 16 vCPUs (Intel Xeon).", "PBEsol+U single point, 2 runs (15 atoms, 18 k-points, spin-polarised): 17 to 18 s each on 4 vCPUs (Intel Xeon).", "PBEsol+U search for the lowest filling of the orbitals (15 atoms, 18 k-points, spin-polarised, light settings): 14 s on 4 vCPUs (Intel Xeon).", "HSE06 single point (15 atoms, 36 k-points, spin-polarised): 1.9 min on 16 vCPUs (Intel Xeon).", "Together these used 98 vCPU-minutes."]}}